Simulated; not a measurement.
{"formula": "GaTiI4", "space_group": "C2/m", "property": "magnetic ordering temperature, exchange couplings and magnons", "method": {"name": "r²SCAN+U+rVV10 (U = 1.4 eV on Ti) fit to collinear orders' energies, with a classical Monte Carlo", "program": "The DFT code and UppASD 6.0.2", "known_error": "On oxides and fluorides with a U it was mostly too low, and came within a quarter of the measured ordering temperature for 7 of 9 in our first test but only 1 of 11 in a second, where it gave 0.1 to 2 times the measured one, and it was far too high for a ferromagnetic iodide."}, "notes": ["The couplings are from the energies of collinear orders, with the relaxed crystal held. 16 runs were made, in cells of up to 24 atoms. The k-meshes have 24 to 64 points.", "The Curie–Weiss temperature is much rougher than an ordering temperature, and can have the wrong sign where couplings compete.", "With the same couplings, quantum spins S would have mean-field and Curie–Weiss temperatures (S + 1)/S times as large as these classical ones.", "With a U the couplings and magnons may still be too strong. Classical spins order too low, which can hide that in the temperature.", "The values leave out spin–orbit coupling.", "The remaining notes are on the crystal's structure and ground state.", "In our tests on five chlorides and bromides, the gap in r²SCAN with a U was up to 1.5 eV too narrow.", "r²SCAN+U+rVV10 can choose the wrong magnetic order, or give one to a crystal that really has none.", "A U can give moments to a compound with one d electron that really has none, as it does the metal SrVO₃, and VO₂, whose ions really pair."], "caution": "Some of these results are doubtful; see the notes after them.", "values": {"neel_temperature_K": null}, "structure": {"cell": {"a": 15.06, "b": 4.205, "c": 7.666, "beta": 117.66}, "sites": [["Ga", "2a", 0, 0, 0], ["Ti", "2d", 0, 0.5, 0.5], ["I", "4i", 0.1217, 0, 0.7617], ["I", "4i", 0.3762, 0, 0.6766]], "relaxed_in": "r²SCAN+U+rVV10 (U = 1.4 eV on Ti)", "starting_structure": "a calculated one from the Alexandria database"}, "ground_state": {"method": "r²SCAN+U+rVV10", "program": "dft", "energy_above_hull_meV_per_atom": 51, "magnetic_order": "antiferromagnetic"}, "notes_on_the_results": {"notes": ["The fit is too poor for any of the figures below to be given as a value. Such a misfit comes from couplings of more than two spins, from orbitals that are filled differently in different orders, or from longer couplings than could be fitted.", "They are fitted to E = −Σ J e·e over pairs of unit vectors, so a positive J favours parallel spins. There are 5 couplings, out to 8.4 Å, which take in those of longer bonds. Of the couplings, 3 are too small to tell from none, and taken as none. The fit misses the energies by 0.91 meV per spin, where those energies span 9.7 meV per spin. The spins are Ti 1.0 μB, by the orders' net moments.", "The chief couplings in meV, each with the first atom's number of such neighbours and how their spins lie: Ti–Ti +3.51 (2 at 4.20 Å, parallel), −1.36 (2 at 7.67 Å, opposed).", "All of one atom's couplings add up to: Ti +9.74 meV. In such a sum each counts as positive where it favours this order. In the model, parallel spins lie 2.7 meV per spin above this order, with the structure held.", "In the model this order is stable against every small turn, so no spiral, canting or other order lies lower.", "In a classical Monte Carlo (UppASD) it orders at 15 K, against 38 K in mean field. In one direction its order has next to no stiffness, since its layers or chains are hardly coupled or since couplings cancel, and a lone layer or chain of such spins never quite orders. So the Monte Carlo's figure is only an estimate: the temperature at which the order spreads across the finite sample that was simulated, or across one of its layers. Whether and where the real crystal orders would depend on its anisotropy and on quantum fluctuations, which are left out. The Curie–Weiss temperature is +17 K for these classical spins.", "Magnons, by UppASD's linear spin-wave theory without anisotropy: their band is 33 meV wide, and long waves travel at 6.3 km/s in the fastest direction. The long waves' speed in the slowest direction couldn't be settled."]}, "run_times": {"this_property": ["r²SCAN+U+rVV10 single point, 16 runs (spin-polarised): from 6 s (12 atoms, 48 k-points) to 49 s (24 atoms, 24 k-points) on 16 vCPUs (Intel Xeon), summing to 7.2 min.", "UppASD, classical Heisenberg Monte Carlo temperature scan with the model's ground state and spin waves (2 spins and 4 couplings per cell, supercells of some thousands of spins): 32 s on 16 vCPUs (AMD EPYC).", "Together these used 2.1 vCPU-hours."]}}